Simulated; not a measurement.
{"material": "CuZn(110) on TiO₂(110) (rutile structure)", "family": "metal films on oxides and halides", "design": {"metal": "CuZn(110)", "substrate": "TiO2(110)"}, "interface": "CuZn(110) on TiO₂(110) (rutile structure)", "metal_structure": "caesium chloride", "model": "A clean film on a clean face, at 0 K. It is strained to a common cell with at least six of its atoms to a layer, and never to a smaller one or a multiple of that, even where the two lattices match, so it usually meets the face at many different sites. The work of adhesion is the work to part them, or twice the metal's surface energy if that is less. The contact angle follows from it by the Young–Dupré equation.", "method": "r²SCAN+rVV10 with PAW, in the DFT code. The film was then moved to slabs of six and of seven layers, relaxed beforehand in the face's smallest cell. The work to part is the mean on those two, and the DFT structure and the distances are on seven layers. The ceramic's surface energy is the mean for slabs of six and of seven layers, which give 0.87 and 0.96 J/m², by r²SCAN+rVV10, with its own PAW datasets and a smooth cutoff centred on 540 eV. Those two had every atom free, 0.05 eV of smearing and a dipole correction. Each material's crystal, the ceramic's surface energy, the metal's and an insulator's band edges were calculated once beforehand, and aren't among this design's timed runs. The crystals and edges are from the DFT code, and a surface energy whose method isn't given above is from the DFT code.", "check_against_measurements": {"summary": "The work of adhesion was compared with published wetting, mostly read at second hand (Harding 1970, Ogino 1973, Li 1992, Gladkikh 2015, and others). Nearly all is of liquid drops, whose works were divided by 0.78, the median ratio of the liquids' measured tensions to the calculated surface energies. On 46 pairs, changes were 0.73 J/m² off, against 0.84 for predicting none, but changes of substrate alone were no better than predicting none, and Fe, Co and Ni on silica came out about 1 J/m² too low. So the least change is supported only for a change of metal. A single contact angle, fitted to all pairs, does better, at 0.60. Pairs that reacted in the laboratory were left out, though some are allowed here, such as Ti on MgO. The angle was not scored, and the height and the barrier are unchecked. Three pairs that were found later, on Y₂O₃ and BaTiO₃, were missed by 0.4 to 0.6 J/m², and leave those figures nearly as they are. Only 16 of the listed crystals were compared, so the rest are unchecked, as are films of Sb, Bi and compounds.", "properties": {"work of adhesion": {"bar": "missed, with an error in a change of 0.73 J/m² where at most 0.45 was allowed, and 73% of signs right where 80% were needed", "least_change_taken_as_resolved": "0.8 J/m²"}}, "failed": {"a work of adhesion's change between two substrates": "an error in a change of 0.68 J/m², against a bar of 0.45 and 0.60 for predicting no change"}}, "warnings": ["There is no Hubbard U, and no spin unless the metal is a magnet, so electrons that pass to the oxide's cations are poorly described.", "The film is perfectly ordered, and none of its elements is let gather at a face. Its contact angle is only formal."], "caution": "Some of these results are doubtful; see the notes after them.", "work_of_adhesion_J_per_m2": 0.76, "work_to_part_J_per_m2": 0.76, "work_to_part_before_sides_relax_J_per_m2": null, "work_to_part_by_PET_MAD_J_per_m2": null, "given_back_as_sides_relax_J_per_m2": null, "contact_angle_degrees": 122, "metal_surface_energy_J_per_m2": 1.61, "ceramic_surface_energy_mean_of_both_faces_J_per_m2": 0.91, "first_layer_above_highest_ceramic_atom_angstrom": 1.71, "first_layer_to_nearest_ceramic_atom": {"Cu–O": {"least_angstrom": 1.97, "mean_angstrom": 2.63, "film_atoms": 8, "film_atoms_near_the_least": 4, "near_means_within_angstrom": 0.35}, "Cu–Ti": {"least_angstrom": 3.25, "mean_angstrom": 3.47, "film_atoms": 8, "film_atoms_near_the_least": 7, "near_means_within_angstrom": 0.35}, "Zn–O": {"least_angstrom": 1.91, "mean_angstrom": 2.45, "film_atoms": 8, "film_atoms_near_the_least": 4, "near_means_within_angstrom": 0.35}, "Zn–Ti": {"least_angstrom": 3.11, "mean_angstrom": 3.36, "film_atoms": 8, "film_atoms_near_the_least": 7, "near_means_within_angstrom": 0.35}}, "in_the_top_angstrom_of_a_cell_of_the_bare_face": "1 O", "area_angstrom2": 95.7, "film_principal_strains": [0.0528, -0.0491], "angle_as_laid_between_film_shortest_in_plane_bond_and_face_shortest_repeat_degrees": 18.7, "k_mesh": [4, 2, 1], "electron_barrier_with_HSE06_edges_eV": null, "ceramic_HSE06_gap_on_its_mesh_eV": 3.39, "barrier_range_over_the_middle_atoms_eV": null, "barrier_definition": "The bulk's HSE06 conduction edge, lined up on the electrostatic potential at the slab's middle atoms, less the slab's r²SCAN+rVV10 Fermi level. The range is the span of those atoms' line-ups. That span is between single sites of a thin, relaxed slab, and isn't the mean's error. In 173 test designs the innermost atoms alone moved the mean by at most about 0.25 eV.", "bulk_HSE06_and_r2SCAN_edges_seconds_on_16_CPUs": 7, "crystals": ["CuZn is indexed in Pm-3m, with a = 2.906 Å, as DFT relaxed it. It started from the Crystallography Open Database's entry 9008814, which PET-MAD relaxed first."], "structure_relaxed_by_PET_MAD": {"cell_angstrom": [[-6.482, 2.952, 0.0], [-6.482, -11.807, 0.0], [0.0, 0.0, 27.981]], "elements": ["O", "O", "O", "O", "O", "Ti", "Ti", "Ti", "Ti", "Ti", "Ti", "Ti", "Ti", "Ti", "Ti", "O", "O", "O", "O", "O", "O", "O", "O", "O", "O", "O", "O", "O", "O", "O", "O", "O", "O", "O", "O", "Ti", "Ti", "Ti", "Ti", "Ti", "Ti", "Ti", "Ti", "Ti", "Ti", "O", "O", "O", "O", "O", "O", "O", "O", "O", "O", "O", "O", "O", "O", "O", "O", "O", "O", "O", "O", "Ti", "Ti", "Ti", "Ti", "Ti", "Ti", "Ti", "Ti", "Ti", "Ti", "O", "O", "O", "O", "O", "O", "O", "O", "O", "O", "O", "O", "O", "O", "O", "Zn", "Zn", "Zn", "Zn", "Zn", "Zn", "Zn", "Zn", "Cu", "Cu", "Cu", "Cu", "Cu", "Cu", "Cu", "Cu", "Zn", "Zn", "Zn", "Zn", "Zn", "Zn", "Zn", "Zn", "Cu", "Cu", "Cu", "Cu", "Cu", "Cu", "Cu", "Cu", "Zn", "Zn", "Zn", "Zn", "Zn", "Zn", "Zn", "Zn", "Cu", "Cu", "Cu", "Cu", "Cu", "Cu", "Cu", "Cu", "Zn", "Zn", "Zn", "Zn", "Zn", "Zn", "Zn", "Zn", "Cu", "Cu", "Cu", "Cu", "Cu", "Cu", "Cu", "Cu"], "positions_angstrom": [[-9.721, -8.846, 5.5], [-9.721, -5.894, 5.5], [-3.239, -5.894, 5.5], [-3.239, 0.01, 5.5], [-3.239, -2.942, 5.5], [-6.48, -8.854, 6.844], [-6.48, -5.902, 6.844], [-6.48, -2.95, 6.844], [-12.962, -8.854, 6.844], [-6.48, 0.002, 6.844], [-9.721, -7.364, 6.58], [-9.721, -4.412, 6.58], [-3.239, -4.412, 6.58], [-9.721, -10.316, 6.58], [-3.239, -1.46, 6.58], [-11.76, -7.372, 6.556], [-5.279, -7.372, 6.556], [-5.279, -4.42, 6.556], [-5.279, 1.484, 6.556], [-5.279, -1.468, 6.556], [-7.681, -7.371, 6.554], [-7.681, -4.42, 6.554], [-7.681, -1.468, 6.554], [-7.681, -10.323, 6.554], [-1.199, -1.468, 6.554], [-9.721, -8.854, 8.021], [-9.721, -5.902, 8.021], [-9.721, -2.95, 8.021], [-3.239, 0.001, 8.021], [-3.239, -2.95, 8.021], [-6.482, -8.854, 8.69], [-6.482, -5.902, 8.69], [-6.482, -2.95, 8.69], [-6.482, -11.806, 8.69], [-6.482, 0.002, 8.69], [-9.723, -8.856, 9.963], [-9.723, -5.904, 9.963], [-3.241, -5.904, 9.963], [-3.241, -0.0, 9.963], [-3.241, -2.952, 9.963], [-6.482, -7.38, 9.963], [-6.482, -4.428, 9.963], [-6.482, -1.476, 9.963], [-6.482, -10.331, 9.963], [-6.482, 1.476, 9.963], [-8.454, -7.38, 9.963], [-8.454, -4.428, 9.963], [-8.454, -1.476, 9.963], [-8.454, -10.331, 9.963], [-1.972, -1.476, 9.963], [-10.991, -7.38, 9.963], [-4.509, -7.38, 9.963], [-4.509, -4.428, 9.963], [-4.509, 1.476, 9.963], [-4.509, -1.476, 9.963], [-6.481, -8.862, 11.282], [-6.493, -5.9, 11.276], [-6.48, -2.948, 11.278], [-6.485, -11.814, 11.29], [-6.468, 0.002, 11.299], [-9.744, -8.894, 12.057], [-9.734, -5.898, 11.999], [-9.723, -2.929, 12.032], [-3.244, 0.009, 12.061], [-3.252, -2.949, 12.05], [-6.468, -8.846, 13.13], [-6.528, -5.904, 13.124], [-6.476, -2.947, 13.122], [-6.499, -11.816, 13.129], [-6.471, -0.016, 13.15], [-9.75, -7.354, 13.232], [-9.73, -4.414, 13.294], [-3.267, -4.434, 13.312], [-9.714, -10.314, 13.378], [-3.227, -1.459, 13.248], [-11.733, -7.394, 13.377], [-5.261, -7.369, 13.373], [-5.254, -4.434, 13.388], [-5.248, 1.482, 13.495], [-5.231, -1.485, 13.414], [-7.744, -7.392, 13.355], [-7.733, -4.407, 13.394], [-7.725, -1.476, 13.412], [-7.723, -10.332, 13.439], [-1.247, -1.49, 13.405], [-9.704, -8.777, 14.646], [-9.737, -5.893, 14.499], [-3.31, -5.932, 14.603], [-3.239, -0.008, 14.614], [-3.214, -2.999, 14.651], [-6.699, -3.656, 16.297], [-3.526, -1.177, 16.287], [-8.245, -8.377, 16.067], [-5.044, -5.931, 16.103], [-8.234, -0.555, 16.123], [-11.726, -10.732, 16.248], [-6.624, -10.635, 16.273], [-9.947, -5.721, 16.394], [-9.044, -3.04, 16.444], [-5.991, -1.287, 16.451], [-10.761, -8.401, 16.41], [-7.396, -6.046, 16.483], [-4.291, -3.507, 16.466], [-1.001, -1.15, 16.551], [-9.107, -10.721, 16.567], [-5.92, -8.251, 16.504], [-8.332, -4.61, 18.349], [-5.096, -2.361, 18.482], [-9.93, -9.401, 18.475], [-6.668, -7.13, 18.55], [-3.445, -4.842, 18.42], [-6.711, 0.219, 18.423], [-8.296, -11.89, 18.536], [-11.492, -6.754, 18.355], [-7.541, -2.2, 18.312], [-4.276, 0.028, 18.365], [-9.058, -7.099, 18.22], [-5.861, -4.77, 18.399], [-2.643, -2.448, 18.296], [-12.332, -9.143, 18.34], [-7.491, -9.491, 18.367], [-4.268, -7.214, 18.246], [-6.687, -3.446, 20.426], [-3.446, -1.232, 20.426], [-8.307, -8.242, 20.426], [-5.066, -6.029, 20.426], [-8.307, -0.863, 20.426], [-11.548, -10.456, 20.426], [-6.687, -10.825, 20.426], [-9.928, -5.66, 20.426], [-9.118, -3.261, 20.426], [-5.877, -1.047, 20.426], [-10.738, -8.058, 20.426], [-7.497, -5.844, 20.426], [-4.256, -3.63, 20.426], [-1.015, -1.416, 20.426], [-9.118, -10.641, 20.426], [-5.877, -8.427, 20.426], [-8.307, -4.553, 22.481], [-5.066, -2.339, 22.481], [-9.928, -9.349, 22.481], [-6.687, -7.136, 22.481], [-3.446, -4.922, 22.481], [-6.687, 0.244, 22.481], [-8.307, -11.932, 22.481], [-11.548, -6.766, 22.481], [-7.497, -2.154, 22.481], [-4.256, 0.06, 22.481], [-9.118, -6.951, 22.481], [-5.877, -4.737, 22.481], [-2.636, -2.523, 22.481], [-12.359, -9.165, 22.481], [-7.497, -9.534, 22.481], [-4.256, -7.32, 22.481]]}, "structure_relaxed_by_DFT": {"cell_angstrom": [[-6.482, 2.952, 0.0], [-6.482, -11.807, 0.0], [0.0, 0.0, 41.04]], "elements": ["O", "O", "O", "O", "O", "Ti", "Ti", "Ti", "Ti", "Ti", "Ti", "Ti", "Ti", "Ti", "Ti", "O", "O", "O", "O", "O", "O", "O", "O", "O", "O", "O", "O", "O", "O", "O", "O", "O", "O", "O", "O", "Ti", "Ti", "Ti", "Ti", "Ti", "Ti", "Ti", "Ti", "Ti", "Ti", "O", "O", "O", "O", "O", "O", "O", "O", "O", "O", "O", "O", "O", "O", "O", "O", "O", "O", "O", "O", "Ti", "Ti", "Ti", "Ti", "Ti", "Ti", "Ti", "Ti", "Ti", "Ti", "O", "O", "O", "O", "O", "O", "O", "O", "O", "O", "O", "O", "O", "O", "O", "O", "O", "O", "O", "O", "Ti", "Ti", "Ti", "Ti", "Ti", "Ti", "Ti", "Ti", "Ti", "Ti", "O", "O", "O", "O", "O", "O", "O", "O", "O", "O", "O", "O", "O", "O", "O", "O", "O", "O", "O", "O", "Ti", "Ti", "Ti", "Ti", "Ti", "Ti", "Ti", "Ti", "Ti", "Ti", "O", "O", "O", "O", "O", "O", "O", "O", "O", "O", "O", "O", "O", "O", "O", "O", "O", "O", "O", "O", "Ti", "Ti", "Ti", "Ti", "Ti", "Ti", "Ti", "Ti", "Ti", "Ti", "O", "O", "O", "O", "O", "O", "O", "O", "O", "O", "O", "O", "O", "O", "O", "O", "O", "O", "O", "O", "Ti", "Ti", "Ti", "Ti", "Ti", "Ti", "Ti", "Ti", "Ti", "Ti", "O", "O", "O", "O", "O", "O", "O", "O", "O", "O", "O", "O", "O", "O", "O", "Zn", "Zn", "Zn", "Zn", "Zn", "Zn", "Zn", "Zn", "Cu", "Cu", "Cu", "Cu", "Cu", "Cu", "Cu", "Cu", "Zn", "Zn", "Zn", "Zn", "Zn", "Zn", "Zn", "Zn", "Cu", "Cu", "Cu", "Cu", "Cu", "Cu", "Cu", "Cu", "Zn", "Zn", "Zn", "Zn", "Zn", "Zn", "Zn", "Zn", "Cu", "Cu", "Cu", "Cu", "Cu", "Cu", "Cu", "Cu", "Zn", "Zn", "Zn", "Zn", "Zn", "Zn", "Zn", "Zn", "Cu", "Cu", "Cu", "Cu", "Cu", "Cu", "Cu", "Cu"], "positions_angstrom": [[-9.688, -8.832, 5.502], [-9.688, -5.88, 5.502], [-9.688, -2.928, 5.502], [-3.206, 0.024, 5.501], [-9.688, 0.024, 5.502], [-6.447, -8.832, 7.003], [-6.447, -5.88, 7.003], [-6.447, -2.928, 7.003], [0.035, 0.024, 7.003], [-6.447, 0.024, 7.003], [-9.688, -7.356, 6.562], [-9.688, -4.404, 6.562], [-9.688, -1.452, 6.562], [-3.206, 1.5, 6.562], [-9.688, 1.5, 6.562], [-11.708, -7.356, 6.665], [-11.708, -4.404, 6.665], [-11.708, -1.452, 6.665], [-5.226, 1.5, 6.665], [-11.708, 1.5, 6.665], [-7.668, -7.356, 6.665], [-7.668, -4.404, 6.665], [-7.668, -1.452, 6.665], [-1.186, 1.5, 6.665], [-7.668, 1.5, 6.665], [-9.688, -8.832, 8.051], [-9.688, -5.88, 8.051], [-9.688, -2.928, 8.051], [-3.206, 0.024, 8.051], [-9.688, 0.024, 8.051], [-6.442, -8.839, 21.839], [-6.443, -5.886, 21.835], [-6.438, -2.923, 21.838], [0.039, 0.014, 21.846], [-6.442, 0.022, 21.846], [-9.684, -8.841, 23.088], [-9.684, -5.883, 23.069], [-9.682, -2.931, 23.102], [-3.201, 0.021, 23.038], [-9.684, 0.02, 23.052], [-6.444, -7.359, 23.024], [-6.442, -4.409, 23.016], [-6.442, -1.455, 23.03], [0.041, 1.497, 23.024], [-6.444, 1.494, 23.033], [-8.403, -7.367, 23.134], [-8.401, -4.406, 23.114], [-8.4, -1.448, 23.132], [-1.919, 1.491, 23.138], [-8.401, 1.496, 23.144], [-10.966, -7.367, 23.134], [-10.967, -4.404, 23.126], [-10.965, -1.452, 23.132], [-4.483, 1.49, 23.138], [-10.963, 1.499, 23.145], [-6.442, -8.843, 24.401], [-6.452, -5.876, 24.396], [-6.446, -2.931, 24.399], [0.039, 0.012, 24.42], [-6.432, 0.023, 24.428], [-9.699, -8.869, 25.137], [-9.684, -5.875, 25.081], [-9.666, -2.927, 25.102], [-3.192, 0.027, 25.152], [-9.678, 0.025, 25.139], [-6.43, -8.823, 26.209], [-6.471, -5.888, 26.206], [-6.428, -2.927, 26.202], [0.039, 0.011, 26.22], [-6.43, 0.008, 26.234], [-9.707, -7.339, 26.332], [-9.676, -4.398, 26.386], [-9.7, -1.46, 26.399], [-3.18, 1.495, 26.45], [-9.665, 1.511, 26.333], [-11.685, -7.368, 26.473], [-11.693, -4.401, 26.457], [-11.679, -1.46, 26.46], [-5.196, 1.501, 26.573], [-11.658, 1.485, 26.496], [-7.698, -7.365, 26.44], [-7.684, -4.389, 26.499], [-7.674, -1.461, 26.502], [-1.203, 1.497, 26.523], [-7.683, 1.484, 26.518], [-9.662, -8.752, 27.724], [-9.691, -5.877, 27.589], [-9.751, -2.957, 27.672], [-3.197, 0.01, 27.695], [-9.641, -0.059, 27.733], [-3.202, -8.835, 18.596], [-3.203, -5.882, 18.597], [-3.203, -2.931, 18.596], [3.279, 0.02, 18.599], [-3.202, 0.023, 18.597], [-6.443, -8.835, 19.8], [-6.446, -5.883, 19.798], [-6.441, -2.931, 19.8], [0.035, 0.02, 19.804], [-6.443, 0.021, 19.803], [-3.203, -7.357, 19.819], [-3.201, -4.425, 19.827], [-3.202, -1.462, 19.782], [3.278, 1.5, 19.816], [-3.205, 1.51, 19.815], [-5.18, -7.36, 19.863], [-5.18, -4.405, 19.864], [-5.179, -1.453, 19.863], [1.301, 1.495, 19.865], [-5.18, 1.496, 19.866], [-7.707, -7.36, 19.865], [-7.707, -4.406, 19.866], [-7.707, -1.452, 19.866], [-1.226, 1.495, 19.867], [-7.708, 1.497, 19.866], [-3.204, -8.837, 21.146], [-3.203, -5.879, 21.148], [-3.204, -2.927, 21.155], [3.279, 0.016, 21.156], [-3.202, 0.019, 21.156], [0.037, -8.833, 15.329], [0.037, -5.881, 15.329], [0.037, -2.929, 15.329], [6.519, 0.022, 15.329], [0.037, 0.022, 15.33], [-3.204, -8.834, 16.505], [-3.204, -5.882, 16.501], [-3.203, -2.932, 16.498], [3.277, 0.022, 16.497], [-3.205, 0.023, 16.496], [0.037, -7.357, 16.606], [0.039, -4.405, 16.608], [0.035, -1.454, 16.609], [6.518, 1.497, 16.606], [0.036, 1.497, 16.608], [-1.93, -7.357, 16.601], [-1.93, -4.405, 16.6], [-1.93, -1.453, 16.601], [4.552, 1.498, 16.601], [-1.93, 1.498, 16.6], [-4.478, -7.357, 16.602], [-4.478, -4.405, 16.601], [-4.478, -1.453, 16.602], [2.004, 1.498, 16.603], [-4.478, 1.498, 16.602], [0.037, -8.833, 17.878], [0.037, -5.881, 17.879], [0.037, -2.93, 17.88], [6.518, 0.021, 17.879], [0.037, 0.021, 17.881], [3.277, -8.833, 12.059], [3.277, -5.881, 12.058], [3.277, -2.929, 12.058], [9.759, 0.023, 12.059], [3.277, 0.024, 12.059], [0.036, -8.833, 13.411], [0.036, -5.881, 13.412], [0.036, -2.929, 13.413], [6.518, 0.022, 13.412], [0.036, 0.023, 13.413], [3.277, -7.359, 13.241], [3.277, -4.406, 13.241], [3.277, -1.453, 13.239], [9.759, 1.497, 13.245], [3.277, 1.5, 13.243], [1.298, -7.356, 13.336], [1.298, -4.405, 13.336], [1.298, -1.453, 13.336], [7.78, 1.499, 13.336], [1.298, 1.499, 13.336], [-1.226, -7.356, 13.337], [-1.226, -4.405, 13.337], [-1.226, -1.453, 13.337], [5.256, 1.499, 13.337], [-1.226, 1.499, 13.337], [3.277, -8.832, 14.613], [3.277, -5.88, 14.613], [3.277, -2.929, 14.612], [9.759, 0.023, 14.614], [3.277, 0.023, 14.613], [6.517, -8.832, 8.797], [6.517, -5.88, 8.797], [6.517, -2.928, 8.797], [12.999, 0.024, 8.797], [6.517, 0.024, 8.797], [3.276, -8.832, 9.874], [3.276, -5.88, 9.874], [3.276, -2.928, 9.874], [9.758, 0.024, 9.874], [3.276, 0.024, 9.874], [6.517, -7.356, 10.186], [6.517, -4.404, 10.186], [6.517, -1.453, 10.186], [12.998, 1.499, 10.186], [6.517, 1.499, 10.186], [4.561, -7.356, 10.049], [4.561, -4.404, 10.048], [4.561, -1.452, 10.049], [11.043, 1.5, 10.049], [4.561, 1.5, 10.049], [1.991, -7.356, 10.049], [1.991, -4.404, 10.049], [1.991, -1.452, 10.049], [8.473, 1.5, 10.049], [1.991, 1.5, 10.049], [6.517, -8.832, 11.361], [6.517, -5.88, 11.361], [6.517, -2.928, 11.361], [12.999, 0.024, 11.361], [6.517, 0.023, 11.361], [-6.69, -3.678, 29.401], [-3.53, -1.125, 29.409], [-8.248, -8.384, 29.206], [-5.031, -5.876, 29.27], [-8.265, -0.572, 29.278], [-11.677, -10.726, 29.411], [-6.62, -10.598, 29.374], [-9.938, -5.727, 29.481], [-9.027, -3.08, 29.503], [-5.99, -1.293, 29.516], [-10.784, -8.388, 29.449], [-7.401, -6.06, 29.565], [-4.313, -3.434, 29.466], [-0.981, -1.146, 29.582], [-9.073, -10.716, 29.622], [-5.902, -8.208, 29.562], [-8.332, -4.618, 31.405], [-5.095, -2.368, 31.531], [-9.932, -9.401, 31.505], [-6.66, -7.138, 31.614], [-3.454, -4.806, 31.423], [-6.717, 0.219, 31.478], [-8.294, -11.898, 31.576], [-11.486, -6.742, 31.398], [-7.544, -2.197, 31.389], [-4.273, 0.029, 31.49], [-9.061, -7.097, 31.327], [-5.875, -4.774, 31.514], [-2.646, -2.43, 31.388], [-12.338, -9.136, 31.417], [-7.489, -9.494, 31.463], [-4.25, -7.197, 31.339], [-6.688, -3.449, 33.481], [-3.448, -1.236, 33.481], [-8.309, -8.246, 33.481], [-5.068, -6.032, 33.481], [-8.309, -0.866, 33.481], [-11.55, -10.46, 33.481], [-6.688, -10.829, 33.481], [-9.929, -5.663, 33.481], [-9.119, -3.265, 33.481], [-5.878, -1.051, 33.481], [-10.74, -8.062, 33.481], [-7.499, -5.848, 33.481], [-4.258, -3.634, 33.481], [-1.017, -1.42, 33.481], [-9.119, -10.644, 33.481], [-5.878, -8.43, 33.481], [-8.309, -4.556, 35.536], [-5.068, -2.342, 35.536], [-9.929, -9.353, 35.536], [-6.688, -7.139, 35.536], [-3.448, -4.925, 35.536], [-6.688, 0.24, 35.536], [-8.309, -11.936, 35.536], [-11.55, -6.77, 35.536], [-7.499, -2.158, 35.536], [-4.258, 0.056, 35.536], [-9.119, -6.955, 35.536], [-5.878, -4.741, 35.536], [-2.637, -2.527, 35.536], [-12.36, -9.168, 35.536], [-7.499, -9.537, 35.536], [-4.258, -7.324, 35.536]]}, "notes_on_the_results": {"warnings": ["The energies of rutile's (110) slabs swing between odd and even numbers of layers. The work to part is 0.71 J/m² on six layers and 0.82 on seven, and thicker slabs weren't tried under this film."], "why_null": "work_to_part_before_sides_relax_J_per_m2, work_to_part_by_PET_MAD_J_per_m2 and given_back_as_sides_relax_J_per_m2 weren't calculated for the slabs that give the work to part. Values of electron_barrier_with_HSE06_edges_eV and barrier_range_over_the_middle_atoms_eV that aren't known to be sound are left out."}, "run_times": ["search of a film's placings with PET-MAD (154 atoms): 123 s on 16 vCPUs (AMD EPYC).", "r²SCAN+rVV10 relaxation of a slab, 5 runs (64 to 154 atoms): 32 to 445 s each on 16 vCPUs (AMD EPYC).", "r²SCAN+rVV10 relaxation of a joined cell, 2 runs (244 to 274 atoms): 461 to 678 s each on 32 vCPUs (AMD EPYC).", "r²SCAN+rVV10 relaxation of a bare slab, 4 runs (180 to 210 atoms): 57 to 352 s each on 32 vCPUs (AMD EPYC, Intel Xeon).", "r²SCAN+rVV10 relaxation of a bare film in the DFT code, 4 runs (64 atoms): 98 to 318 s each on 16 vCPUs (AMD EPYC, Intel Xeon)."]}